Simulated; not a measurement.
{"formula": "Cr2N", "space_group": "Pbcn", "property": "Bader charges", "method": {"name": "r²SCAN, with Bader's analysis of the density", "program": "our DFT code", "known_error": "In our tests on over 100 crystals, our DFT code's and VASP's mean charges of an element differed by 0.01 e in the median, and by about 0.3 e at most, in perchlorates, where our DFT code's match a calculation with all the electrons."}, "notes": ["A Bader charge is not an oxidation state: in a salt it's usually smaller, and in an alloy it also counts how the atoms share the space.", "Our own script averages the atoms' charges, and gives any maximum of the density on a bond between two like atoms of a non-metal or metalloid to those atoms.", "Electrons between the atoms, as in an electride, count as an atom's unless the density has a maximum there.", "The remaining notes are on the crystal's structure and ground state.", "r²SCAN can give a metal moments that are too large, or that the real one lacks, and can choose the wrong order.", "r²SCAN puts the magnetic metals Cr, Fe and Co too low in energy beside many of their compounds, so this crystal's energy above the hull may be too high."], "caution": "The crystal's structure or ground state is in some doubt; see the notes after the results.", "structure": {"cell": {"a": 4.529, "b": 5.608, "c": 4.928}, "sites": [["Cr", "8d", 0.2396, 0.1234, 0.0763], ["N", "4c", 0, 0.3738, 0.25]], "relaxed_in": "r²SCAN", "starting_structure": "a calculated one from the Alexandria database"}, "values": {"mean_charges_e": {"Cr": 0.83, "N": -1.65}, "mean_basin_volumes_Å3": {"Cr": 10.9, "N": 9.5}}, "ground_state": {"method": "r²SCAN", "program": "our DFT code", "energy_above_hull_meV_per_atom": 127, "magnetic_order": "antiferromagnetic"}, "notes_on_the_results": {"notes": ["The remaining notes are on the crystal's structure and ground state.", "The ground state's bands, in r²SCAN, touch or overlap only slightly, and that functional can close a real gap."]}, "run_times": {"this_property": ["Our DFT code, r²SCAN single point with Bader charges (12 atoms, 672 k-points, spin-polarised): 60 s on 16 vCPUs (AMD EPYC)."]}}